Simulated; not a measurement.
{"formula": "Ba2Pt5B4", "space_group": "C2/m", "property": "electric field gradients and quadrupole couplings", "method": {"name": "r²SCAN", "program": "dft", "known_error": "These runs use's own PAW data, which differ from the ground state's."}, "notes": ["The gradients are for atoms at rest. Vzz is the tensor's principal value of largest size. A coupling is the size of eQVzz/h, for the isotope's tabulated quadrupole moment Q (Stone, IAEA, INDC(NDS)-0833, 2021). A site's number counts its element's sites in the structure's order.", "Spin–orbit coupling is left out, which can move the gradients at and beside Pt. In our tests it moved some heavy elements' by next to nothing, and Bi's in Bi₂Se₃ by over half."], "caution": "Some of these results are doubtful; see the notes after them.", "structure": {"cell": {"a": 10.294, "b": 5.562, "c": 7.495, "beta": 123.87}, "sites": [["Ba", "4i", 0.2828, 0, 0.878], ["Pt", "2a", 0, 0, 0], ["Pt", "8j", 0.0769, 0.243, 0.376], ["B", "4i", 0.22, 0, 0.3262], ["B", "4i", 0.4032, 0, 0.3833]], "relaxed_in": "r²SCAN", "starting_structure": "a calculated one from the Alexandria database"}, "values": {"sites": {"Ba": {"Vzz_1e21_V_per_m2": -6.82, "asymmetry": 0.56, "isotope": "137Ba", "quadrupole_coupling_size_MHz": 38.9, "highest_NQR_line_MHz": 20.5}, "Pt1": {"Vzz_1e21_V_per_m2": -40.2, "asymmetry": 0.11, "Vzz_axis": "at 27° to its shortest bond (to B)"}, "Pt2": {"Vzz_1e21_V_per_m2": -21.6, "asymmetry": 0.55, "Vzz_axis": "towards a neighbouring B"}, "B1": {"Vzz_1e21_V_per_m2": -1.62, "asymmetry": 0.07, "isotope": "11B", "quadrupole_coupling_size_MHz": 1.59, "highest_NQR_line_MHz": 0.798}, "B2": {"Vzz_1e21_V_per_m2": -1.35, "asymmetry": 0.18, "isotope": "11B", "quadrupole_coupling_size_MHz": 1.33, "highest_NQR_line_MHz": 0.668}}}, "ground_state": {"method": "r²SCAN", "program": "dft", "energy_above_hull_meV_per_atom": 45, "magnetic_order": "none"}, "notes_on_the_results": {"notes": ["By Löwdin's projections in the DFT code, Pt1's d orbitals hold 8.99 electrons, and dxy + dx²−y² − (dxz + dyz)/2 − dz² is +0.26, with z along the axis of Vzz; Pt2's d orbitals hold 8.85 electrons, and dxy + dx²−y² − (dxz + dyz)/2 − dz² is +0.31, with z along the axis of Vzz. These counts move charge from anions to cations, so they compare only between sites with like neighbours, and to about 0.03 electron. A positive imbalance makes Vzz more positive, but uneven p orbitals, which aren't counted, often outweigh it.", "The gradient at Pt1 and Pt2 is what is left of large parts that cancel.", "At Ba, B1 and B2, a coarser mesh of k-points may change the gradient by up to a quarter, or by 0.04 × 10²¹ V/m² where it is small.", "We haven't compared a gradient at Pt1 and Pt2 with measurement, so the known error doesn't cover it."]}, "run_times": {"this_property": ["r²SCAN single point with electric field gradients (11 atoms, 1,008 k-points): 1.8 min on 4 vCPUs (Intel Xeon).", "r²SCAN single point with electric field gradients on a coarser k-mesh as a check (11 atoms, 525 k-points): 30 s on 4 vCPUs (Intel Xeon).", "r²SCAN single point (11 atoms, 525 k-points): 18 s on 16 vCPUs (AMD EPYC).", "Together these used 14 vCPU-minutes."]}}